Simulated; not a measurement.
{"material": "amorphous SiO₂/largely crystalline HfO₂ with an oxide layer of Tm, at 10.9×10¹⁴ cations/cm²", "family": "thinner and thicker dipole layers between amorphous silica and largely crystalline hafnia", "design": {"dopant": "Tm", "codopant": null, "share": 50, "cations": 12}, "added_cations_1e14_per_cm2": {"Tm": 10.88}, "method": "Learned potentials made this structure. NEP89 quenched the two films, and PET-MAD relaxed them, and then, with every mass set to 25 u, melted the middle of the stack at 5000 K, held it at 3200 K for 4.5 ps, cooled it to 1400 K in 9 ps and then to 100 K, and relaxed it. r²SCAN in our DFT code at 500 eV (PAW, Γ point, dipole correction) then relaxed it for up to 12 steps, towards 0.12 eV/Å. Atoms tagged 0 stayed where the potentials put them, and those tagged 2 moved as one body. The undoped stacks' and crystalline oxides' values were calculated beforehand in our DFT code, with the same PAW files. A threshold shift is the vacuum step of a blank, which is the same stack with a layer of HfO₂, less this stack's. The learned potential is poor for open 4f shells, so it melted Lu in place of Tm, and only the DFT relaxation tells the two apart. There Tm is trivalent, with its 4f electrons held in the core, so their levels are left out of the gap. The blank's layer has as many cations as this one. What HSE06 adds to the blank is taken from a blank with eight. No cell was tested for whether bonds still join the silica to the hafnia.", "check_against_measurements": "At this dose the method failed its check. With La, Al and Y, mean shifts from the blank were 0.37 V off, where predicting no shift gives 0.29, though the three came out in the measured order. From the stack with no layer, which wasn't the check's zero, they were 0.20 V off. The measured values were interpolated or scaled from other doses, and the other elements and quantities are unchecked at this one. No measured shift was compared for Tm.", "limits": "There is no silicon channel, gate metal or fixed charge, and the layer was put at the interface by hand. The potentials have no explicit long-range electrostatics. PET-MAD's energies favour large dipoles more than r²SCAN's do, so it probably exaggerates differences between layers. The slab's free faces can set its gap. The melt's height is fixed by an assumed volume for each oxide, which the added thickness mostly repeats.", "note": "This is one small glass. Its step scatters from glass to glass by 0.6 to 1.2 V, depending on the layer, so only the mean of many is a prediction. A state's shares are as our DFT code divides it among the atoms, and another division would give other shares.", "caution": "Some of these results are doubtful; see the notes after them.", "zero_of_the_shifts": "The blank only adds HfO₂ to HfO₂, which should shift nothing, yet its vacuum step lies 0.41 ± 0.05 V from that of the stack with no layer, for an unknown cause. So the zero of these shifts is unsure by about that much, and those from the blank were mostly more negative than the measured ones. This layer's mean shift is negative from the blank and positive from the stack with no layer, so the calculation doesn't show which way it moves a threshold.", "threshold_shift_of_all_cells_V": {"mean": -0.392, "standard_error": 0.08, "cells": 128, "mean_from_the_stack_with_no_layer": 0.018}, "r2SCAN": {"vacuum_step_hafnia_less_silica_eV": -0.923, "slab_gap_eV": 4.359, "highest_filled_state_shares": {"O": 0.95, "Si": 0.0, "Hf": 0.05, "Tm": 0.0}, "lowest_empty_state_shares": {"O": 0.62, "Si": 0.03, "Hf": 0.14, "Tm": 0.21}, "threshold_shift_V": -0.334, "largest_force_left_eV_per_angstrom": 0.063, "dopants": {"Tm": {"effective_coordination_number": 5.4, "oxygen_bond_angstrom": 2.227, "share_of_its_oxygens_on_Si": 0.39, "share_of_its_oxygens_on_Hf": 0.58}}, "Si_O_Si_bridges": 40, "oxygens_on_one_Si": 16, "O_O_bonds": 0}, "HSE06_on_that_structure": {"vacuum_step_hafnia_less_silica_eV": -0.988, "slab_gap_eV": 5.343}, "structure_from_the_learned_potentials": {"cell_angstrom": [10.5, 10.5, 31.0], "elements": "O Si Si O O Si Si O O Si O O Si O O O O O Si O O O O O O O O O Si O O Si O O O Si Si O O O Si O O O Si O O Si O O Si Si Si O Si O O O O Si O O Si Si Si O Si Si O O O O Hf Hf O Hf Hf O O O Hf Hf O O O O O O O O O O Hf O O O Hf Hf Hf O O O O O O Hf O Hf O O O O O O O O O Hf Hf Hf O O O Hf O O O Hf O O Hf Hf Hf O O Hf O O Hf O O Hf O Hf Tm O Tm O Tm O O O O O O O O Tm O Tm Tm Tm Tm O O Tm O O Tm Tm O Tm O O", "tags": "100010111110100100110000101010101110111100001000010111000110101000100110121112112212122212122221121221112221121211222221211111121211212222111122111111111111111111111111111111", "positions_angstrom": [[10.266, 10.462, 10.364], [2.773, 7.508, 6.358], [5.548, 6.995, 7.162], [3.584, 1.217, 8.103], [4.776, 3.646, 16.445], [3.217, 6.475, 8.868], [10.445, 4.745, 10.765], [2.728, 1.604, 14.125], [4.087, 10.04, 9.926], [5.918, 3.396, 15.214], [8.242, 2.517, 9.497], [2.497, 7.604, 7.957], [1.911, 0.29, 13.694], [8.548, 8.969, 6.2], [0.393, 4.509, 6.936], [10.31, 8.58, 12.334], [6.854, 7.806, 7.674], [10.115, 5.268, 9.299], [3.93, 1.072, 9.67], [9.798, 7.153, 18.599], [9.142, 8.653, 8.77], [6.147, 5.694, 6.4], [2.276, 0.732, 5.97], [8.913, 0.657, 7.737], [1.172, 3.72, 10.573], [10.33, 0.14, 5.592], [0.58, 0.565, 12.808], [8.212, 4.478, 7.644], [10.05, 10.134, 11.965], [4.796, 1.503, 5.82], [9.151, 4.024, 11.44], [2.027, 4.667, 6.89], [3.264, 6.798, 10.459], [8.522, 10.369, 12.385], [5.236, 2.028, 10.001], [0.05, 9.358, 9.19], [5.319, 3.635, 9.824], [9.162, 10.354, 16.995], [5.854, 10.335, 12.154], [2.859, 1.774, 10.749], [6.69, 4.342, 7.101], [7.545, 0.778, 5.476], [4.416, 7.71, 6.206], [2.776, 3.269, 6.48], [7.227, 0.429, 11.597], [5.593, 3.934, 8.243], [2.401, 5.958, 5.922], [9.656, 5.201, 7.752], [9.346, 6.672, 7.141], [7.34, 2.052, 11.915], [8.824, 0.057, 6.205], [2.603, 3.312, 11.199], [0.853, 7.578, 11.599], [0.912, 8.22, 10.075], [1.202, 10.078, 6.298], [2.55, 5.073, 8.378], [4.798, 6.534, 8.522], [0.336, 6.04, 11.638], [3.945, 4.166, 10.584], [6.364, 1.635, 6.233], [6.587, 4.216, 10.671], [6.475, 1.238, 7.816], [7.86, 3.216, 10.919], [3.366, 1.736, 6.587], [7.773, 1.135, 8.799], [0.888, 9.844, 7.888], [0.04, 7.022, 17.117], [8.456, 7.984, 7.466], [6.737, 3.186, 5.988], [2.558, 3.872, 12.716], [7.41, 0.128, 10.006], [1.851, 8.677, 5.704], [4.676, 3.332, 21.433], [4.542, 2.206, 25.098], [5.714, 1.436, 17.968], [7.946, 3.234, 21.345], [1.013, 8.604, 21.396], [2.79, 1.058, 25.522], [0.384, 4.496, 19.572], [9.74, 4.728, 21.889], [2.788, 10.124, 23.994], [6.294, 10.122, 23.993], [8.027, 1.75, 19.663], [4.541, 3.459, 23.516], [10.388, 1.749, 18.334], [6.293, 8.749, 25.463], [9.792, 8.748, 25.474], [8.052, 8.711, 23.511], [4.717, 7.527, 13.134], [2.789, 6.31, 25.523], [7.618, 7.161, 20.295], [4.541, 0.734, 23.707], [9.789, 4.868, 23.999], [8.041, 5.987, 23.703], [6.292, 1.057, 25.521], [2.883, 0.921, 17.843], [8.159, 8.698, 21.433], [4.541, 7.457, 25.095], [4.078, 2.709, 18.193], [1.033, 8.711, 23.511], [8.044, 3.461, 23.514], [9.85, 9.982, 21.848], [6.835, 6.246, 17.563], [3.865, 9.295, 19.158], [1.04, 0.738, 23.706], [2.788, 4.87, 24.001], [4.54, 5.984, 23.708], [0.925, 3.537, 21.352], [6.19, 4.694, 21.794], [6.293, 3.499, 25.469], [6.31, 2.098, 21.598], [8.043, 0.738, 23.703], [8.835, 3.621, 17.13], [7.994, 4.581, 19.833], [1.04, 3.46, 23.519], [2.787, 8.75, 25.463], [6.291, 6.309, 25.522], [8.043, 2.204, 25.096], [6.291, 4.871, 23.998], [8.362, 8.776, 17.869], [4.542, 8.709, 23.511], [2.59, 9.923, 21.789], [9.873, 7.405, 21.536], [2.695, 0.3, 19.995], [4.26, 6.22, 18.557], [0.897, 9.836, 19.648], [9.714, 2.244, 21.549], [8.043, 7.457, 25.094], [9.227, 7.562, 16.278], [9.787, 3.497, 25.472], [9.918, 0.844, 20.12], [0.414, 3.602, 17.595], [1.038, 7.458, 25.095], [2.804, 4.218, 21.754], [9.788, 6.305, 25.523], [9.791, 10.119, 23.996], [9.791, 1.054, 25.524], [1.039, 5.985, 23.707], [2.936, 7.629, 18.582], [4.023, 7.982, 16.637], [6.521, 9.801, 21.721], [9.447, 5.926, 20.227], [2.791, 3.499, 25.474], [1.04, 2.204, 25.101], [7.928, 1.724, 17.349], [4.666, 10.072, 15.126], [4.9, 6.011, 16.473], [2.472, 3.762, 17.549], [4.794, 0.946, 13.638], [4.897, 3.099, 13.996], [6.589, 4.883, 15.144], [0.137, 5.476, 16.661], [1.601, 9.884, 15.014], [4.986, 3.922, 19.508], [6.849, 2.13, 15.495], [2.169, 7.56, 12.573], [0.886, 2.479, 15.941], [8.267, 5.445, 16.311], [3.115, 10.006, 12.887], [6.152, 5.768, 19.596], [3.34, 8.348, 14.61], [4.733, 10.04, 17.181], [0.865, 0.528, 16.76], [1.412, 7.829, 17.179], [1.426, 1.827, 20.47], [3.574, 5.842, 12.594], [6.562, 9.395, 17.959], [3.373, 5.716, 14.795], [6.251, 0.588, 20.057], [2.76, 3.564, 15.002], [4.184, 1.646, 20.208], [4.057, 8.702, 11.468], [1.936, 7.284, 20.26], [8.582, 9.713, 19.68]]}, "structure_after_r2SCAN": {"cell_angstrom": [10.5, 10.5, 31.0], "elements": "O Si Si O O Si Si O O Si O O Si O O O O O Si O O O O O O O O O Si O O Si O O O Si Si O O O Si O O O Si O O Si O O Si Si Si O Si O O O O Si O O Si Si Si O Si Si O O O O Hf Hf O Hf Hf O O O Hf Hf O O O O O O O O O O Hf O O O Hf Hf Hf O O O O O O Hf O Hf O O O O O O O O O Hf Hf Hf O O O Hf O O O Hf O O Hf Hf Hf O O Hf O O Hf O O Hf O Hf Tm O Tm O Tm O O O O O O O O Tm O Tm Tm Tm Tm O O Tm O O Tm Tm O Tm O O", "tags": "100010111110100100110000101010101110111100001000010111000110101000100110121112112212122212122221121221112221121211222221211111121211212222111122111111111111111111111111111111", "positions_angstrom": [[10.297, 10.47, 10.349], [2.773, 7.508, 6.358], [5.548, 6.995, 7.162], [3.584, 1.217, 8.103], [4.697, 3.559, 16.189], [3.217, 6.475, 8.868], [10.416, 4.718, 10.757], [2.87, 1.512, 14.086], [4.153, 10.003, 9.867], [5.8, 3.343, 14.927], [8.219, 2.519, 9.501], [2.497, 7.604, 7.957], [2.025, 0.241, 13.576], [8.548, 8.969, 6.2], [0.393, 4.509, 6.936], [10.38, 8.586, 12.33], [6.854, 7.806, 7.674], [10.115, 5.268, 9.299], [3.934, 1.032, 9.655], [9.751, 6.9, 18.304], [9.142, 8.653, 8.77], [6.147, 5.694, 6.4], [2.276, 0.732, 5.97], [8.913, 0.657, 7.737], [1.096, 3.646, 10.495], [10.33, 0.14, 5.592], [0.67, 0.594, 12.748], [8.212, 4.478, 7.644], [10.127, 10.138, 11.953], [4.796, 1.503, 5.82], [9.109, 4.02, 11.451], [2.027, 4.667, 6.89], [3.291, 6.753, 10.451], [8.602, 10.381, 12.387], [5.232, 1.993, 10.0], [0.05, 9.358, 9.19], [5.289, 3.598, 9.813], [9.066, 10.131, 16.73], [5.946, 10.215, 12.103], [2.82, 1.709, 10.697], [6.69, 4.342, 7.101], [7.545, 0.778, 5.476], [4.416, 7.71, 6.206], [2.776, 3.269, 6.48], [7.299, 0.378, 11.579], [5.593, 3.934, 8.243], [2.401, 5.958, 5.922], [9.656, 5.201, 7.752], [9.346, 6.672, 7.141], [7.32, 2.004, 11.905], [8.824, 0.057, 6.205], [2.52, 3.239, 11.136], [0.883, 7.543, 11.585], [0.907, 8.193, 10.06], [1.202, 10.078, 6.298], [2.55, 5.073, 8.378], [4.798, 6.534, 8.522], [0.3, 6.017, 11.626], [3.889, 4.098, 10.555], [6.364, 1.635, 6.233], [6.537, 4.183, 10.688], [6.475, 1.238, 7.816], [7.823, 3.199, 10.927], [3.366, 1.736, 6.587], [7.773, 1.135, 8.799], [0.888, 9.844, 7.888], [0.043, 6.832, 16.85], [8.456, 7.984, 7.466], [6.737, 3.186, 5.988], [2.407, 3.814, 12.636], [7.464, 0.099, 9.989], [1.851, 8.677, 5.704], [4.612, 3.126, 21.151], [4.484, 1.968, 24.808], [5.623, 1.344, 17.667], [7.873, 2.995, 21.053], [0.971, 8.389, 21.106], [2.733, 0.819, 25.232], [0.329, 4.275, 19.292], [9.668, 4.495, 21.6], [2.731, 9.885, 23.705], [6.236, 9.884, 23.703], [7.936, 1.464, 19.359], [4.483, 3.22, 23.226], [10.283, 1.555, 18.069], [6.236, 8.511, 25.173], [9.734, 8.51, 25.184], [7.994, 8.472, 23.222], [4.777, 7.388, 13.05], [2.731, 6.072, 25.234], [7.585, 6.906, 20.068], [4.484, 0.496, 23.417], [9.731, 4.63, 23.709], [7.983, 5.748, 23.414], [6.234, 0.819, 25.231], [2.818, 0.736, 17.595], [8.131, 8.468, 21.153], [4.483, 7.218, 24.805], [3.992, 2.558, 17.927], [0.975, 8.472, 23.222], [7.986, 3.222, 23.224], [9.801, 9.763, 21.564], [6.919, 6.298, 17.293], [3.874, 9.136, 18.948], [0.982, 0.499, 23.416], [2.73, 4.631, 23.712], [4.482, 5.746, 23.418], [0.857, 3.309, 21.067], [6.146, 4.478, 21.496], [6.235, 3.26, 25.179], [6.236, 1.88, 21.303], [7.985, 0.499, 23.413], [8.726, 3.42, 16.804], [7.949, 4.332, 19.517], [0.982, 3.221, 23.229], [2.729, 8.511, 25.173], [6.233, 6.07, 25.232], [7.985, 1.966, 24.807], [6.233, 4.632, 23.708], [8.255, 8.523, 17.58], [4.484, 8.471, 23.222], [2.526, 9.72, 21.512], [9.851, 7.176, 21.237], [2.623, 0.11, 19.727], [4.282, 6.053, 18.282], [0.857, 9.621, 19.34], [9.631, 2.016, 21.248], [7.985, 7.218, 24.804], [9.276, 7.405, 15.978], [9.729, 3.258, 25.183], [9.834, 0.604, 19.832], [0.293, 3.389, 17.323], [0.98, 7.219, 24.806], [2.733, 3.985, 21.475], [9.73, 6.066, 25.234], [9.734, 9.88, 23.707], [9.733, 0.815, 25.234], [0.981, 5.747, 23.418], [2.958, 7.461, 18.349], [4.005, 7.866, 16.459], [6.49, 9.566, 21.424], [9.402, 5.695, 19.948], [2.733, 3.261, 25.184], [0.982, 1.965, 24.811], [7.816, 1.49, 17.053], [4.686, 9.89, 14.906], [4.926, 5.938, 16.218], [2.368, 3.567, 17.261], [4.952, 0.923, 13.584], [4.817, 3.212, 13.66], [6.564, 4.773, 14.949], [0.128, 5.279, 16.374], [1.66, 9.776, 14.837], [4.894, 3.757, 19.24], [6.584, 1.945, 15.116], [2.19, 7.444, 12.547], [0.785, 2.264, 15.697], [8.294, 5.325, 16.022], [3.163, 9.946, 12.716], [6.142, 5.548, 19.338], [3.282, 8.196, 14.441], [4.659, 9.927, 16.948], [0.775, 0.309, 16.554], [1.42, 7.628, 16.956], [1.337, 1.608, 20.187], [3.677, 5.676, 12.507], [6.537, 9.384, 17.759], [3.339, 5.65, 14.679], [6.128, 0.338, 19.77], [2.638, 3.499, 14.873], [4.098, 1.472, 19.938], [4.214, 8.646, 11.404], [1.951, 7.085, 20.012], [8.608, 9.393, 19.383]]}, "notes_on_the_results": {"known_limit": "Where our DFT code holds a lanthanide's 4f shell in the core, it uses pslibrary's PAW files with an added f projector. That projector was set by agreement with VASP, so a repeat in VASP isn't wholly independent. "}, "run_times": ["melt and quench of 2 cells with the learned potential PET-MAD, 64 runs (174 atoms): 3,238 to 5,021 s each on 4 vCPUs (AMD EPYC).", "r²SCAN relaxation in our DFT code, 128 runs (174 atoms): 156 to 1,093 s each on 16 vCPUs (AMD EPYC, Intel Xeon).", "HSE06 single point in our DFT code, 4 runs (174 atoms): 609 to 1,750 s each on 16 vCPUs (AMD EPYC, Intel Xeon)."]}